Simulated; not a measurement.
{"formula": "CaPdAs", "space_group": "Pnma", "property": "band gap under pressure", "method": {"name": "r²SCAN, from cells of slightly less and more volume with the shape and atoms relaxed, at 0 K", "program": "dft", "known_error": "In our tests of r²SCAN on nine mostly stiff crystals without moments, the gap's dE/d ln V was on average 1.0 eV from the measured one and its dE/dP 7 meV per GPa, though a soft crystal's error per GPa can be many times that."}, "caution": "Some of these results are doubtful; see the notes after them.", "values": {"gap_slope_with_pressure_meV_per_GPa": 9.9, "gap_slope_with_log_volume_eV": -0.73, "least_direct_gap_slope_with_log_volume_eV": -0.57, "hydrostatic_bulk_modulus_GPa": 73.1}, "structure": {"cell": {"a": 7.166, "b": 8.644, "c": 16.674}, "sites": [["Ca", "8d", 0.234, 0.0082, 0.1882], ["Ca", "8d", 0.2487, 0.0205, 0.4385], ["Pd", "4c", 0.3917, 0.25, 0.3079], ["Pd", "4c", 0.3948, 0.25, 0.8328], ["Pd", "4c", 0.4055, 0.25, 0.039], ["Pd", "4c", 0.4836, 0.25, 0.5704], ["As", "4c", 0.0502, 0.25, 0.3223], ["As", "4c", 0.0714, 0.25, 0.7905], ["As", "4c", 0.0763, 0.25, 0.0706], ["As", "4c", 0.1409, 0.25, 0.5664]], "relaxed_in": "r²SCAN", "starting_structure": "a calculated one from the Materials Project"}, "ground_state": {"method": "r²SCAN", "program": "dft", "energy_above_hull_meV_per_atom": 0, "band_gap_eV": 0.24, "magnetic_order": "none"}, "notes_on_the_results": {"notes": ["With 1% less and more volume (steps of 0.01 in ln V), and the shape and atoms relaxed, the pressure changes by +0.75 and −0.72 GPa, which is a bulk modulus of 73.1 GPa. Each 1% of volume changes a by 0.22%, b by 0.55% and c by 0.24%.", "The r²SCAN gap changes by +7 meV when squeezed and by −7 meV when stretched, so dE/d ln V is −0.73 eV and dE/dP is 9.9 meV per GPa.", "The least direct gap changes by +5 meV when squeezed and by −6 meV when stretched, so its dE/d ln V is −0.57 eV and its dE/dP is 7.8 meV per GPa.", "Its elastic constants didn't settle whether the structure is mechanically stable, and these results are for it with its symmetry kept.", "A slope of under 1 eV in the volume is within the method's error, so even its sign is unsure.", "The remaining notes are on the crystal's structure and ground state.", "In r²SCAN, a gap as narrow as this crystal's is often half the real one, or less."]}, "run_times": {"this_property": ["r²SCAN relaxation in a fixed cell, 6 runs (48 atoms, 48 k-points): from 23 s (1 step) to 3.1 min (5 steps) on 16 vCPUs, summing to 9.4 min.", "r²SCAN single point with band energies, 3 runs (48 atoms, 24 k-points): from 44 s to 4.6 min (both of those: bands at 50 k-points) on 16 vCPUs, summing to 6.8 min.", "Together these used 4.3 vCPU-hours."]}}